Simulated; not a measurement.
{"material": "amorphous TeO₂", "defect": "interstitial Cu", "method": "These results are calculated by density functional theory, in the hybrid HSE06 unless a key names another functional. The film is modelled by 6 periodic cells, with no surface, which were chosen from 8 for a low energy and a wide gap. First the learned potential PET-MAD-S 1.6 quenched them from the melt at about 50 K/ps, with springs to keep hot anions from pairing. r²SCAN then aged each by keeping whichever of over 100 local disturbances lowered it, and r²SCAN+rVV10 relaxed it to zero stress. Plain r²SCAN then relaxed its atoms once more. Each site is a random hollow of a cell. The film only relaxes about the defect, and isn't melted or annealed with it, so an impurity that was there during growth may be bonded otherwise. The search can move the defect by a bond or more, and to another place at each charge. Our plane-wave PAW DFT code relaxed each charge at fixed volume and spin, first in r²SCAN (500 eV) from distorted starts and from the neighbouring charges' structures, and then in HSE06 (450 eV) from the best of those, at Γ. Spin–orbit coupling and zero-point motion are left out. Charged cells have Kumagai and Oba's correction, and vertical levels that of Gake et al., both in our own code, with the film's dielectric constants from perturbation theory in r²SCAN, at Γ in one to three of its cells.", "known_error": "In our tests, mostly on vacancies, H and main-group guests in oxides and nitrides, a site's thermodynamic level in HSE06 moved by 0.05 eV in VASP at the same structures (root mean square), by 0.2 in a cell four times as large, and by 0.2 with 60% more starts, which moved a mean of six sites by 0.1. Most hardly moved, and a few by 1 eV or more. Those starts moved HSE06's vertical levels by 0.4 eV, and formation energies in both HSE06 and r²SCAN by 0.2, apart from two sites in Si₃N₄. Where we compared them, HSE06's gaps of such cells lay from about 1.5 eV under measured ones (SiO₂ and AlN) to about 1 over (Nb₂O₅), so whether a level near an edge is in a real film's gap isn't settled.", "check_against_measurements": "In HSE06, eleven vertical levels in amorphous oxides were 0.9 eV from measured absorption, photoemission and detrapping energies (root mean square), which misses our bar of 0.6, though an absorption also has the attraction that these leave out. The error in a change was 1.2 eV, against 2.1 for predicting none. HSE06's thermodynamic levels in two silicate glasses failed against redox potentials in melts: under 80% of pairs were in order, and changes were worse than predicting none. A melt compensates each charge and these cells don't, and the errors follow the defect's charge, by about 1 eV for each unit.", "definitions": "A level is the Fermi level at which two relaxed charges are equal in energy, whatever barrier lies between them. A vertical level keeps the atoms of its first charge, and has no attraction between electron and hole. Each method's edges are its own highest filled and lowest empty levels of the same cell with nothing added. They can be tail states, and they and the film's own traps can lie on the miscoordinated atoms that a fast quench leaves. U is the level at which a charge gains an electron less that at which it loses one. It is given only at sites where every carrier is on or beside the defect, and the spin on the Cu changes in both steps with no bond between anions made or broken, so its mean needn't be the difference of the mean levels. A carrier counts as spread if under about half of it lies in a sphere of 15 atoms' volume. So small a cell can't hold a shallow, hydrogen-like state. A state with no unpaired electron is spin-restricted. Each method has its own state of each charge, which is the lowest that it found, except that one with a spread carrier has to be 0.7 eV lower to count, and one with a carrier trapped elsewhere 0.5 eV. Charges that weren't tried can be lower, as the film itself can trap further carriers. A bond is any contact within 0.45 Å of the covalent radii's sum that no third atom bridges at over 80°. Formation energies have the Fermi level at the method's own valence edge, and exchange atoms with fcc Cu. They leave out what the glass itself gained, where undoing the defect shows a gain. If the Cu held all the change, its formal valence would be the charge. An atom's spin or share is that in its Voronoi cell.", "charges_tried": ["+3", "+2", "+1", "0", "−1"], "site": "5 of 6", "place_angstrom": [4.95, 2.04, 7.62], "the_host_cells_atoms_by_number_of_bonds_in_r2scan": {"O": {"1": 1, "2": 65, "3": 2}, "Te": {"3": 4, "4": 25, "5": 5}}, "structure_before_relaxing_made_from_the_r2scan_host": {"lattice_angstrom": [[12.574, 0.032, -0.291], [0.032, 11.665, -0.038], [-0.258, -0.028, 11.181]], "positions_angstrom": {"O1": [0.52, 10.68, 10.92], "O2": [9.91, 9.44, 11.04], "O3": [12.0, 6.35, 7.0], "O4": [8.89, 9.52, 8.34], "O5": [4.93, 3.18, 3.25], "O6": [6.46, -0.12, 7.55], "O7": [4.6, 9.56, 8.52], "O8": [0.68, 1.21, 1.85], "O9": [9.01, 0.64, 2.84], "O10": [11.09, 11.69, 1.12], "O11": [9.61, 11.72, 9.86], "O12": [6.36, 7.55, 6.19], "O13": [-0.22, 10.76, 5.29], "O14": [4.66, 12.08, 9.46], "O15": [1.42, 6.63, 9.07], "O16": [10.98, 7.54, 3.97], "O17": [11.36, 1.47, 5.53], "O18": [5.61, 6.87, 1.09], "O19": [7.03, 4.69, 2.58], "O20": [1.68, 0.6, 4.21], "O21": [7.21, 0.38, 4.92], "O22": [8.12, 9.42, 5.86], "O23": [4.59, 0.65, 3.87], "O24": [3.28, 0.11, 6.55], "O25": [2.53, 8.53, 4.22], "O26": [6.28, 4.88, 5.24], "O27": [0.02, 3.37, 7.54], "O28": [4.79, 9.3, 2.68], "O29": [5.61, 9.98, 0.07], "O30": [5.69, 5.47, 7.79], "O31": [7.09, 2.93, 7.93], "O32": [1.32, 0.84, 9.11], "O33": [3.72, 7.37, 7.41], "O34": [8.34, 7.42, 3.87], "O35": [7.58, 5.13, 9.59], "O36": [7.89, 8.66, 1.48], "O37": [6.65, 11.11, 2.4], "O38": [5.49, 1.29, 0.87], "O39": [0.52, 7.61, 2.52], "O40": [2.51, 8.98, 1.06], "O41": [3.1, 2.18, 10.62], "O42": [5.11, 4.01, 11.7], "O43": [0.84, 6.34, 4.96], "O44": [9.68, 4.63, 2.77], "O45": [0.65, 10.22, 2.67], "O46": [10.0, 9.7, 2.61], "O47": [5.34, 10.16, 5.55], "O48": [10.81, 9.16, 6.41], "O49": [1.93, 9.74, 8.71], "O50": [10.05, 4.81, 7.82], "O51": [2.04, 5.76, 11.63], "O52": [7.14, 1.06, 10.08], "O53": [2.51, 4.11, 2.59], "O54": [10.71, 2.78, 1.19], "O55": [10.77, 4.08, 5.16], "O56": [1.33, 8.16, 6.81], "O57": [4.98, 7.26, 4.18], "O58": [8.3, 6.22, 0.66], "O59": [10.3, 7.45, 8.75], "O60": [10.53, 5.27, -0.52], "O61": [3.19, 4.52, 9.29], "O62": [9.31, 2.81, 9.74], "O63": [8.18, 2.91, 4.42], "O64": [10.93, 11.56, 7.61], "O65": [2.87, 2.57, 7.71], "O66": [3.0, 2.61, 5.1], "O67": [12.52, 3.76, 3.04], "O68": [0.62, 3.38, 0.46], "Te69": [6.67, 8.85, 4.73], "Te70": [9.38, 10.82, 1.13], "Te71": [9.65, 7.74, 2.56], "Te72": [0.66, 9.06, 1.11], "Te73": [5.09, 2.16, 10.44], "Te74": [8.06, 4.77, 4.2], "Te75": [10.74, 3.15, 3.32], "Te76": [2.0, 1.42, 6.29], "Te77": [3.09, 9.16, 7.18], "Te78": [2.12, -0.57, 10.08], "Te79": [0.92, 4.69, 1.84], "Te80": [2.96, 6.22, 10.08], "Te81": [5.95, 10.69, 9.18], "Te82": [5.45, 0.39, 5.89], "Te83": [9.3, 8.22, 6.93], "Te84": [7.28, 1.23, 3.2], "Te85": [7.06, 7.59, 0.18], "Te86": [10.67, 11.23, 5.78], "Te87": [1.27, 6.26, 6.94], "Te88": [11.96, 1.75, 0.25], "Te89": [10.88, 2.98, 6.72], "Te90": [5.0, 6.13, 6.02], "Te91": [8.67, 4.44, 11.09], "Te92": [3.6, 7.85, 2.86], "Te93": [8.45, 1.45, 8.8], "Te94": [0.02, 11.86, 3.44], "Te95": [11.26, 5.83, 8.82], "Te96": [3.37, 2.03, 3.28], "Te97": [0.31, 8.09, 4.4], "Te98": [7.46, 4.74, 7.73], "Te99": [5.14, 4.82, 2.17], "Te100": [10.5, 10.14, 9.27], "Te101": [1.91, 2.93, 9.31], "Te102": [4.96, 10.93, 1.55], "Cu103": [4.95, 2.04, 7.62]}}, "gap_in_hse06_ev": 3.88, "gap_in_r2scan_ev": 3.06, "levels": [{"charges": "+3/+2", "above_valence_edge_in_hse06_ev": 0.74, "below_conduction_edge_in_hse06_ev": 3.14, "above_valence_edge_in_r2scan_ev": 0.57}, {"charges": "+2/+1", "above_valence_edge_in_hse06_ev": 1.65, "below_conduction_edge_in_hse06_ev": 2.22, "above_valence_edge_in_r2scan_ev": 1.1}, {"charges": "+1/0", "above_valence_edge_in_hse06_ev": 2.82, "below_conduction_edge_in_hse06_ev": 1.06, "above_valence_edge_in_r2scan_ev": 2.23}, {"charges": "0/−1", "above_valence_edge_in_hse06_ev": 2.13, "below_conduction_edge_in_hse06_ev": 1.75, "above_valence_edge_in_r2scan_ev": 1.73}, {"charges": "+1/−1", "above_valence_edge_in_hse06_ev": 2.47, "below_conduction_edge_in_hse06_ev": 1.41, "above_valence_edge_in_r2scan_ev": 1.98}], "vertical_levels": [{"from_charge": "+3", "to_charge": "+2", "above_valence_edge_in_hse06_ev": 2.35, "below_conduction_edge_in_hse06_ev": 1.53}, {"from_charge": "+2", "to_charge": "+1", "above_valence_edge_in_hse06_ev": 2.96, "below_conduction_edge_in_hse06_ev": 0.92}, {"from_charge": "+1", "to_charge": "+2", "above_valence_edge_in_hse06_ev": 0.07, "below_conduction_edge_in_hse06_ev": 3.81}, {"from_charge": "0", "to_charge": "+1", "above_valence_edge_in_hse06_ev": 0.58, "below_conduction_edge_in_hse06_ev": 3.3}, {"from_charge": "0", "to_charge": "−1", "above_valence_edge_in_hse06_ev": 2.92, "below_conduction_edge_in_hse06_ev": 0.95}, {"from_charge": "−1", "to_charge": "0", "above_valence_edge_in_hse06_ev": 1.34, "below_conduction_edge_in_hse06_ev": 2.53}], "u_by_charge_in_hse06_ev": {"+2": 0.91, "+1": 1.16, "0": -0.69}, "states_in_hse06": [{"charge": "+3", "unpaired_electrons": 0, "carriers": "on or beside the defect", "lowest_of_the_charges_tried_at_fermi_levels": "below 0.74 eV", "formation_energy_in_r2scan_ev": -2.58, "correction_included_in_hse06_ev": 0.43, "bonds_of_the_added_Cu": "O at 1.87, O at 1.90, O at 2.13, Te at 2.68 Å", "trapped_pairs": [{"what": "two holes, on a Te that five or six short bonds show to be hexavalent", "mainly_on": [{"atom": "Te82", "from_the_added_atom_angstrom": 2.7, "bonds": "O at 1.84, O at 1.89, O at 1.92, O at 1.94, O at 1.97, Cu at 2.68 Å"}]}], "other_minima": [{"uncorrected_energy_over_this_in_hse06_ev": -0.15, "unpaired_electrons": 2, "carriers": "some trapped elsewhere in the film"}, {"uncorrected_energy_over_this_in_hse06_ev": 0.39, "unpaired_electrons": 0}], "unpaired_electrons_tried_in_either_method": [0, 2], "starts": {"HSE06": 3, "r²SCAN": 31}, "largest_force_ev_per_angstrom": 0.009, "relaxed_positions_of_atoms_that_moved_over_0.15_angstrom": {"O1": [0.41, 10.31, 10.62], "O2": [9.56, 9.03, 10.87], "O3": [12.2, 6.68, 7.14], "O4": [8.78, 9.56, 8.05], "O6": [5.4, -0.17, 7.32], "O7": [3.95, 9.36, 9.17], "O8": [0.44, 1.13, 1.11], "O9": [8.99, 0.31, 3.15], "O10": [10.87, 11.14, 0.89], "O11": [9.38, 11.37, 9.82], "O12": [6.44, 7.56, 6.0], "O13": [0.3, 11.23, 5.97], "O14": [4.42, 11.95, 9.76], "O15": [1.59, 6.49, 9.32], "O16": [11.23, 7.5, 4.27], "O17": [11.74, 1.94, 5.86], "O18": [5.93, 6.53, 0.85], "O19": [7.08, 4.82, 2.79], "O20": [1.32, 1.3, 4.11], "O21": [6.8, 0.6, 5.09], "O22": [7.94, 9.61, 5.52], "O23": [4.44, 0.63, 3.78], "O24": [3.05, -0.09, 5.89], "O25": [2.46, 8.95, 4.02], "O26": [6.45, 4.59, 5.53], "O27": [-0.27, 3.9, 8.12], "O28": [4.83, 9.09, 2.32], "O29": [6.01, 10.07, 0.03], "O30": [5.93, 5.75, 7.81], "O31": [6.04, 2.84, 7.72], "O32": [1.03, 1.32, 9.64], "O33": [3.82, 7.4, 7.23], "O34": [8.59, 7.29, 4.07], "O35": [7.43, 4.65, 9.59], "O36": [8.06, 8.29, 1.43], "O37": [6.58, 10.99, 2.56], "O38": [5.68, 1.16, 0.94], "O39": [0.46, 7.77, 2.68], "O41": [3.21, 2.37, 10.86], "O42": [5.5, 3.78, 11.78], "O43": [1.24, 6.88, 5.25], "O45": [0.58, 10.43, 2.35], "O46": [10.12, 9.3, 2.58], "O47": [5.16, 9.96, 5.1], "O48": [10.72, 9.6, 6.12], "O49": [1.93, 10.81, 8.33], "O50": [9.99, 5.19, 7.72], "O51": [2.56, 5.52, 11.76], "O52": [6.9, 0.5, 9.76], "O53": [2.51, 4.2, 2.86], "O54": [10.85, 2.27, 1.38], "O55": [10.91, 4.37, 5.29], "O56": [1.49, 8.4, 7.51], "O57": [4.8, 7.42, 4.22], "O58": [8.7, 5.87, 0.44], "O59": [10.3, 7.66, 8.75], "O60": [10.59, 4.25, -0.46], "O61": [3.61, 4.63, 9.33], "O62": [8.93, 2.39, 9.49], "O63": [8.36, 2.77, 4.41], "O64": [10.63, 11.91, 7.6], "O65": [3.06, 2.39, 7.98], "O66": [3.26, 2.62, 5.2], "O67": [12.46, 4.42, 2.98], "O68": [0.64, 3.74, 0.57], "Te69": [6.48, 8.72, 4.41], "Te70": [9.15, 10.17, 1.19], "Te71": [9.98, 7.34, 2.86], "Te74": [8.06, 4.64, 4.4], "Te75": [10.99, 3.43, 3.57], "Te76": [1.51, 1.14, 5.96], "Te77": [3.1, 9.46, 7.48], "Te78": [1.87, -0.27, 10.17], "Te79": [1.17, 5.03, 1.91], "Te80": [3.25, 6.25, 10.19], "Te81": [5.66, 10.61, 9.31], "Te82": [4.97, 0.14, 5.56], "Te83": [9.21, 8.55, 6.41], "Te84": [7.4, 1.18, 3.31], "Te85": [7.42, 7.22, 0.02], "Te86": [11.0, 11.66, 5.82], "Te87": [1.5, 6.51, 7.2], "Te88": [11.83, 2.53, -0.2], "Te89": [10.81, 3.36, 6.93], "Te90": [4.99, 6.3, 6.16], "Te91": [8.49, 3.97, 11.01], "Te92": [3.44, 7.94, 2.81], "Te93": [8.42, 0.81, 8.65], "Te94": [-0.59, 12.01, 2.41], "Te95": [11.3, 6.05, 8.71], "Te96": [3.28, 2.25, 3.33], "Te97": [0.45, 8.41, 4.46], "Te98": [7.16, 4.3, 7.62], "Te99": [5.28, 4.77, 2.11], "Te100": [10.31, 9.72, 9.22], "Te101": [2.16, 3.12, 9.37], "Cu103": [4.59, 2.62, 6.51]}}, {"charge": "+2", "unpaired_electrons": 1, "carriers": "on or beside the defect", "lowest_of_the_charges_tried_at_fermi_levels": "above 0.74 eV and below 1.65 eV", "formation_energy_in_r2scan_ev": -2.01, "correction_included_in_hse06_ev": 0.28, "bonds_of_the_added_Cu": "O at 1.91, O at 1.96, O at 1.97, O at 2.18, Te at 2.96 Å", "atoms_with_most_spin": [{"atom": "Cu103", "spin": 0.72}], "other_minima": [{"uncorrected_energy_over_this_in_hse06_ev": 0.15, "unpaired_electrons": 1}, {"uncorrected_energy_over_this_in_hse06_ev": 0.67, "unpaired_electrons": 1}], "unpaired_electrons_tried_in_either_method": [1], "starts": {"HSE06": 4, "r²SCAN": 22}, "largest_force_ev_per_angstrom": 0.036, "relaxed_positions_of_atoms_that_moved_over_0.15_angstrom": {"O1": [0.52, 10.39, 10.62], "O2": [9.65, 9.04, 10.98], "O3": [12.16, 6.74, 7.2], "O4": [8.84, 9.56, 8.13], "O5": [5.07, 3.16, 3.12], "O6": [5.35, -0.82, 7.42], "O7": [3.86, 9.33, 9.13], "O8": [0.53, 1.21, 1.12], "O9": [9.01, 0.19, 2.91], "O10": [10.96, 11.2, 0.99], "O11": [9.59, 11.4, 9.83], "O12": [6.45, 7.58, 6.04], "O13": [0.23, 11.25, 5.9], "O14": [4.55, 11.86, 9.65], "O15": [1.61, 6.55, 9.32], "O16": [11.21, 7.51, 4.29], "O17": [11.68, 1.98, 5.7], "O18": [5.97, 6.46, 0.76], "O19": [6.95, 5.03, 2.98], "O20": [1.35, 1.24, 4.0], "O21": [7.0, 0.42, 4.98], "O22": [7.89, 9.63, 5.62], "O23": [4.54, 0.61, 3.71], "O24": [2.96, -0.18, 5.81], "O25": [2.42, 8.93, 4.05], "O26": [6.33, 4.02, 5.62], "O27": [-0.26, 3.88, 8.08], "O28": [4.82, 8.95, 2.38], "O29": [5.82, 9.92, 0.08], "O30": [6.11, 5.77, 7.77], "O31": [5.89, 2.93, 7.95], "O32": [1.23, 1.36, 9.6], "O33": [3.85, 7.33, 7.26], "O34": [8.62, 7.41, 4.25], "O35": [7.49, 4.7, 9.62], "O36": [8.07, 8.18, 1.59], "O37": [6.6, 10.84, 2.53], "O38": [5.62, 1.01, 0.95], "O39": [0.39, 7.86, 2.67], "O40": [2.45, 8.8, 1.11], "O41": [3.49, 2.42, 10.64], "O42": [5.85, 3.67, 11.81], "O43": [1.17, 6.88, 5.25], "O44": [9.59, 4.7, 3.02], "O45": [0.7, 10.53, 2.37], "O46": [10.12, 9.35, 2.67], "O47": [5.15, 10.02, 5.0], "O48": [10.68, 9.65, 6.1], "O49": [1.96, 10.87, 8.25], "O50": [9.99, 5.19, 7.71], "O51": [2.69, 5.41, 11.61], "O52": [7.0, 0.22, 9.73], "O53": [2.43, 4.21, 2.79], "O54": [10.9, 2.36, 1.34], "O55": [11.01, 4.48, 5.28], "O56": [1.5, 8.43, 7.46], "O57": [4.72, 7.41, 4.35], "O58": [8.74, 5.8, 0.52], "O59": [10.26, 7.57, 8.9], "O60": [10.6, 4.22, -0.59], "O61": [3.69, 4.75, 9.12], "O62": [8.76, 2.34, 9.36], "O63": [8.41, 2.64, 4.22], "O64": [10.65, 12.06, 7.53], "O65": [3.19, 2.45, 7.75], "O66": [3.31, 2.64, 5.11], "O67": [12.29, 4.8, 2.74], "O68": [0.66, 3.81, 0.44], "Te69": [6.5, 8.75, 4.46], "Te70": [9.24, 10.36, 1.31], "Te71": [9.89, 7.39, 2.91], "Te73": [5.34, 1.83, 10.48], "Te74": [7.92, 4.42, 4.49], "Te75": [11.03, 3.64, 3.51], "Te76": [1.54, 1.09, 5.86], "Te77": [3.11, 9.52, 7.39], "Te78": [1.99, -0.26, 10.11], "Te79": [1.24, 5.11, 1.77], "Te80": [3.31, 6.31, 10.1], "Te81": [5.7, 10.33, 9.25], "Te82": [5.06, 0.17, 5.65], "Te83": [9.21, 8.55, 6.42], "Te84": [7.33, 1.0, 3.22], "Te85": [7.52, 7.22, 0.1], "Te86": [10.95, 11.74, 5.74], "Te87": [1.45, 6.54, 7.2], "Te88": [11.89, 2.54, -0.24], "Te89": [10.82, 3.38, 6.86], "Te90": [5.01, 6.32, 6.19], "Te91": [8.51, 3.93, 11.02], "Te92": [3.4, 7.86, 2.91], "Te93": [8.51, 0.66, 8.61], "Te94": [-0.43, 12.12, 2.47], "Te95": [11.3, 5.99, 8.75], "Te96": [3.43, 2.17, 3.28], "Te97": [0.38, 8.43, 4.49], "Te98": [7.2, 4.22, 7.72], "Te99": [5.34, 4.72, 1.94], "Te100": [10.37, 9.6, 9.33], "Te101": [2.37, 3.15, 9.24], "Cu103": [4.64, 2.96, 6.51]}}, {"charge": "+1", "unpaired_electrons": 0, "carriers": "on or beside the defect", "lowest_of_the_charges_tried_at_fermi_levels": "above 1.65 eV and below 2.47 eV", "formation_energy_in_r2scan_ev": -0.91, "correction_included_in_hse06_ev": 0.2, "bonds_of_the_added_Cu": "O at 1.89, O at 1.90, Te at 2.97, Te at 3.10 Å", "unpaired_electrons_tried_in_either_method": [0, 2], "starts": {"HSE06": 2, "r²SCAN": 23}, "largest_force_ev_per_angstrom": 0.024, "relaxed_positions_of_atoms_that_moved_over_0.15_angstrom": {"O30": [5.7, 5.62, 7.79], "O31": [6.71, 2.98, 7.83], "O51": [2.17, 5.66, 11.58], "O62": [9.17, 2.81, 9.62], "Te76": [1.95, 1.38, 6.16], "Cu103": [4.83, 2.81, 7.68]}}, {"charge": "0", "unpaired_electrons": 1, "carriers": "on or beside the defect", "formation_energy_in_r2scan_ev": 1.32, "bonds_of_the_added_Cu": "O at 1.81, O at 1.85, Te at 2.68 Å", "atoms_with_most_spin": [{"atom": "Te98", "spin": 0.35, "from_the_added_atom_angstrom": 2.7, "bonds": "O at 1.90, O at 1.99, O at 2.24, Cu at 2.68 Å"}, {"atom": "Cu103", "spin": 0.34}], "unpaired_electrons_tried_in_either_method": [1], "starts": {"HSE06": 2, "r²SCAN": 23}, "largest_force_ev_per_angstrom": 0.017, "relaxed_positions_of_atoms_that_moved_over_0.15_angstrom": {"O2": [10.04, 9.36, 11.03], "O6": [6.33, -0.32, 7.51], "O7": [4.37, 9.65, 8.66], "O11": [9.81, 11.62, 9.95], "O16": [10.88, 7.46, 3.89], "O25": [2.35, 8.56, 4.12], "O26": [6.2, 5.22, 4.91], "O30": [5.83, 5.46, 7.64], "O31": [7.04, 2.46, 7.95], "O33": [3.65, 7.37, 7.56], "O34": [8.29, 7.18, 3.52], "O35": [7.55, 4.85, 9.47], "O36": [7.97, 8.62, 1.28], "O39": [0.38, 7.65, 2.49], "O49": [1.78, 9.74, 8.67], "O52": [7.16, 0.82, 10.1], "O57": [4.82, 7.55, 4.32], "O58": [8.31, 6.15, 0.46], "O60": [10.52, 5.14, -0.6], "O63": [8.1, 3.08, 4.5], "O64": [11.09, 11.5, 7.63], "Te69": [6.48, 8.87, 4.7], "Te70": [9.49, 10.74, 1.01], "Te71": [9.69, 7.65, 2.36], "Te74": [8.13, 5.01, 4.15], "Te83": [9.23, 8.33, 6.85], "Te91": [8.66, 4.29, 10.96], "Te98": [7.8, 5.22, 7.63], "Cu103": [7.58, 2.91, 6.27]}}, {"charge": "−1", "unpaired_electrons": 0, "carriers": "on or beside the defect", "lowest_of_the_charges_tried_at_fermi_levels": "above 2.47 eV", "formation_energy_in_r2scan_ev": 3.05, "correction_included_in_hse06_ev": -0.06, "bonds_of_the_added_Cu": "O at 1.83, O at 1.88, Te at 2.96 Å", "unpaired_electrons_tried_in_either_method": [0], "starts": {"HSE06": 1, "r²SCAN": 27}, "largest_force_ev_per_angstrom": 0.041, "relaxed_positions_of_atoms_that_moved_over_0.15_angstrom": {"O2": [10.06, 9.28, 11.05], "O6": [6.42, -0.33, 7.53], "O7": [4.39, 9.65, 8.59], "O11": [9.78, 11.53, 9.99], "O26": [6.12, 5.03, 4.99], "O27": [-0.05, 3.41, 7.68], "O29": [5.49, 10.06, 0.03], "O30": [5.77, 5.6, 7.74], "O31": [6.94, 2.42, 8.05], "O34": [8.3, 7.36, 3.72], "O35": [7.48, 4.67, 9.54], "O36": [7.93, 8.6, 1.31], "O49": [1.8, 9.79, 8.65], "O52": [7.14, 0.79, 10.16], "O57": [4.92, 7.46, 4.24], "O58": [8.31, 6.14, 0.48], "O60": [10.51, 5.14, -0.6], "O62": [9.25, 2.65, 9.79], "O63": [8.02, 3.0, 4.58], "O64": [11.06, 11.49, 7.68], "Te70": [9.51, 10.71, 0.96], "Te84": [7.25, 1.09, 3.15], "Te91": [8.66, 4.27, 10.99], "Te93": [8.31, 1.36, 8.78], "Te98": [7.79, 5.47, 7.8], "Te100": [10.63, 10.04, 9.25], "Cu103": [7.46, 2.9, 6.36]}}]}